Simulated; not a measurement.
{"formula": "K2CdGeBr6", "space_group": "R3", "property": "spin–orbit splittings at the band edges", "method": {"name": "r²SCAN with spin–orbit coupling", "program": "dft", "known_error": "In our tests on 11 semiconductors with no atom heavier than tellurium, r²SCAN's split-off energies were typically 5% under the measured ones (in Carrier and Wei, arXiv:cond-mat/0403409), while its gaps are usually too narrow, and its spin splittings have had only one test against measurement (Sakano et al., arXiv:1205.3005)."}, "notes": ["The bands, and so the gap, were made self-consistent with spin–orbit coupling, with no atom moved.", "Coordinates of k are in the reciprocal axes of the conventional cell.", "The remaining notes are on the crystal's structure and ground state.", "The gap of a halide in r²SCAN+rVV10 is typically 25 to 35% too narrow, by our tests."], "structure": {"cell": {"a": 7.693, "c": 18.343}, "sites": [["K", "3a", 0, 0, 0], ["K", "3a", 0, 0, 0.4998], ["Cd", "3a", 0, 0, 0.7362], ["Ge", "3a", 0, 0, 0.2362], ["Br", "9b", 0.0874, 0.3354, 0.8162], ["Br", "9b", 0.0891, 0.7516, 0.3162]], "relaxed_in": "r²SCAN+rVV10", "starting_structure": "a calculated one from the Alexandria database"}, "values": {"r²SCAN_gap_without_the_coupling_eV": 2.02, "r²SCAN_gap_with_the_coupling_eV": 2.0, "valence_top_at": "zone-boundary point k = (0, 0.5, 1)", "conduction_bottom_at": "zone-boundary point k = (0.5, 0, 0.5)", "valence_spin_splitting_meV": 0, "valence_spin_splitting_coefficient_α_eV_Å": "under 0.05", "conduction_spin_splitting_meV": 0, "conduction_spin_splitting_coefficient_α_eV_Å": "under 0.05"}, "ground_state": {"method": "r²SCAN+rVV10", "program": "dft", "energy_above_hull_meV_per_atom": 45, "magnetic_order": "none"}, "notes_on_the_results": {"notes": ["Without the coupling, neither edge is a threefold level that lies clear of the other bands, so no split-off energy is given.", "Spins at the valence edge: the band's two branches lie within 1 meV of each other. Near the zone-boundary point k = (0, 0.5, 1) they have no splitting that is linear in k, or one with a coefficient under 0.05 eV Å. The fit gives about 0.026, which is too small to be resolved here.", "Spins at the conduction edge: the band's two branches lie within 1 meV of each other. Near the zone-boundary point k = (0.5, 0, 0.5) they have no splitting that is linear in k, or one with a coefficient under 0.05 eV Å. The fit gives about 0.011, which is too small to be resolved here."]}, "run_times": {"this_property": ["r²SCAN single point, 2 runs (10 atoms): 8 s (3×3×3 k-mesh) and 23 s (5×5×5 k-mesh) on 4 vCPUs (Intel Xeon).", "r²SCAN single point with band energies, 2 runs (10 atoms, 3×3×3 k-mesh): 9 s (bands at 14 k-points) and 16 s (bands at 42 k-points) on 4 vCPUs (Intel Xeon).", "r²SCAN+SOC single point with band energies (10 atoms, 3×3×3 k-mesh, with a search for the band edges over many further k-points): 34 s on 16 vCPUs (Intel Xeon).", "Together these used 13 vCPU-minutes."]}}